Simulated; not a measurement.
{"formula": "Sr2Rh4InSb3", "space_group": "P-4m2", "property": "relaxed structure and formation energy", "method": {"name": "r²SCAN", "program": "dft", "known_error": "On compounds other than oxides and halides in our tests, it missed measured formation enthalpies by 0.06 eV per atom and volumes by 1.6% on average. Its competing phases and elements may have used any of our builds. Put on one zero, their energies agreed within 0.13 meV per atom in nine of ten, but about one magnetic run in fifty ended in another state."}, "notes": ["A learned potential took the relaxation's first steps, and DFT finished it. No distortion of lower symmetry was looked for, except any that an order of spins or orbitals brings, so the crystal may be unstable against one.", "The values with spin–orbit coupling rest on a further run, with no atom moved and the spins started along c. All the others leave it out.", "The hull is built from a list of measured and predicted phases of these elements, in the same method. Most of those were relaxed by a learned potential and then loosely by DFT, which in a few left the potential's cell as it was.", "In our tests the cohesive energies of 22 transition metals missed by 0.4 eV per atom on average, and a compound carries its elements' errors in proportion.", "The states at the Fermi level are averaged over about 0.1 eV.", "A label such as Rh1 counts that element's sites, in the structure's order.", "Our list of phases has no other structure of this formula, so none was compared."], "caution": "Some of these results are doubtful; see the notes after them.", "values": {"formation_energy_eV_per_atom": -0.758, "energy_above_hull_meV_per_atom": 0, "cohesive_energy_eV_per_atom": 4.3, "band_gap_eV": 0.0, "states_at_fermi_level_per_eV_per_atom": 0.6, "unenhanced_sommerfeld_coefficient_mJ_per_K2_per_mol_of_atoms": 1.41, "density_g_per_cm3": 8.05, "volume_Å3_per_atom": 22.01, "magnetic_order": "ferromagnetic", "kind_of_order_is_decided_in_this_method": false, "net_moment_μB_per_formula_unit": 0.59, "formation_energy_with_spin_orbit_eV_per_atom": -0.754, "band_gap_with_spin_orbit_eV": 0.0, "states_at_fermi_level_with_spin_orbit_per_eV_per_atom": 0.6, "dimensions_of_bonding": 3, "is_polar": false, "nearest_neighbours_Å": {"Rh–Sb": 2.59, "Rh–In": 2.66, "Sr–Sb": 3.45}, "neighbours": {"Sr": "6 Sb (4 at 3.45 and 2 at 3.53 Å), 8 Rh (4 at 3.46 and 4 at 3.49 Å) and 2 In at 3.53 Å [1 more Sb at 4.02 Å]", "Rh1 and Rh2": "4 Sb at 2.65 Å, 4 Rh at 3.21 Å and 4 Sr at 3.49 Å", "Rh3": "3 Sb (1 at 2.59 and 2 at 2.66 Å), 2 In at 2.66 Å and 4 Sr at 3.46 Å", "In": "4 Rh at 2.66 Å, 4 Sb at 3.21 Å and 4 Sr at 3.53 Å [distorted cuboctahedron]", "Sb1": "4 Rh at 2.66 Å, 4 In at 3.21 Å and 4 Sr at 3.53 Å [distorted cuboctahedron]", "Sb2": "5 Rh (1 at 2.59 and 4 at 2.65 Å) and 4 Sr at 3.45 Å [1 more Sr at 4.02 Å]"}, "lowest_mixture_of_other_formulas": [{"formula": "SrRh2Sb2", "space_group": "P4/nmm", "share_of_atoms": 0.5, "formation_energy_eV_per_atom": -0.785, "structure_is_from": "OQMD"}, {"formula": "SrRhSb", "space_group": "P2_1/c", "share_of_atoms": 0.3, "formation_energy_eV_per_atom": -0.875, "structure_is_from": "Alexandria"}, {"formula": "RhIn", "space_group": "Pm-3m", "share_of_atoms": 0.2, "formation_energy_eV_per_atom": -0.515, "structure_is_from": "the Materials Project"}], "energy_above_that_mixture_meV_per_atom": 0}, "structure": {"cell": {"a": 4.533, "c": 10.712}, "sites": [["Sr", "2g", 0, 0.5, 0.2472], ["Rh", "1a", 0, 0, 0], ["Rh", "1b", 0.5, 0.5, 0], ["Rh", "2g", 0, 0.5, 0.6308], ["In", "1c", 0.5, 0.5, 0.5], ["Sb", "1d", 0, 0, 0.5], ["Sb", "2g", 0, 0.5, 0.8724]], "relaxed_in": "r²SCAN", "before_relaxation": {"source": "a calculated one from the Alexandria database", "space_group": "P-4m2", "cell": {"a": 4.522, "c": 10.962}, "sites": [["Sr", "2g", 0, 0.5, 0.2481], ["Rh", "1a", 0, 0, 0], ["Rh", "1b", 0.5, 0.5, 0], ["Rh", "2g", 0, 0.5, 0.6332], ["In", "1c", 0.5, 0.5, 0.5], ["Sb", "1d", 0, 0, 0.5], ["Sb", "2g", 0, 0.5, 0.8709]]}}, "notes_on_the_results": {"notes": ["The formation energy is relative to fcc Sr (ferromagnetic in r²SCAN, unlike the real metal; the moments lower that metal by about 8 meV per Sr atom), fcc Rh, tetragonal In and rhombohedral Sb.", "The magnetic order is undecided, since the lowest states are too close to rank with confidence. DFT often gives a metal weak moments that the real one lacks, so this one's may not be real."]}, "run_times": {"relaxation_and_ground_state": ["The learned potential PET-MAD, first guess at the structure, which DFT may not use (10 atoms): 13 s on 4 vCPUs (Intel Xeon).", "r²SCAN single point, 7 runs: from 12 s (10 atoms, 144 k-points, light settings) to 76 s (20 atoms, 72 k-points, spin-polarised, light settings) on 4 vCPUs (AMD EPYC), summing to 4.8 min.", "r²SCAN single point, 8 runs (spin-polarised): from 27 s (10 atoms, 512 k-points) to 64 s (20 atoms, 72 k-points, light settings) on 16 vCPUs (AMD EPYC), summing to 5.5 min.", "r²SCAN relaxation, 2 runs (10 atoms, spin-polarised): 26 s (196 k-points, 5 steps) and 43 s (512 k-points, 4 steps) on 16 vCPUs (AMD EPYC).", "r²SCAN single point with band energies (10 atoms, 512 k-points, bands at 121 k-points, spin-polarised): 50 s on 16 vCPUs (AMD EPYC).", "r²SCAN single point with density of states (10 atoms, 147 k-points, 1,176-point k-mesh for the density of states, spin-polarised): 25 s on 16 vCPUs (AMD EPYC).", "r²SCAN+SOC single point with density of states (10 atoms, 147 k-points, 1,176-point k-mesh for the density of states): 61 s on 16 vCPUs (AMD EPYC).", "Together these used 2.7 vCPU-hours."]}}